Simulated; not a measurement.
{"material": "amorphous Pb₅₀Te₅₀ oxide", "nominal_atomic_percent": {"O": 60.0, "Pb": 20.0, "Te": 20.0}, "how_its_cells_were_made": "The learned potential PET-MAD-S 1.6 cooled 6 melts of about 100 atoms (starting temperature 3300 to 3900 K) at 73 to 86 K/ps, with its pressure corrected to DFT's, to 45% of their starting temperature, and then to 300 K in a few ps. VASP, in r²SCAN+rVV10 without spin, then relaxed each glass's atoms and volume at 0 K. Springs kept the hot anions from pairing. So fast a quench leaves more disorder than a real glass has, and the composition may really crystallise or unmix.", "cell": "Number 6 of 6. One cell's values scatter about the glass's.", "atoms_in_the_cell": {"O": 60, "Pb": 20, "Te": 20}, "structure": {"method": "A learned potential's quench, last relaxed in r²SCAN+rVV10 by our DFT code.", "cubic_cell_side_angstrom": 12.179, "positions_angstrom": {"O": [[10.4, 11.03, 7.91], [5.75, 2.24, 5.74], [9.75, 10.0, 1.26], [11.42, 5.5, 3.6], [1.58, 7.42, 6.54], [10.44, 5.79, 10.73], [6.39, 7.85, 4.52], [0.03, 10.91, 12.13], [11.98, 11.34, 2.99], [3.99, 3.68, 3.24], [1.26, 1.99, 11.07], [10.54, 3.74, 0.42], [11.21, 2.26, 2.63], [1.95, 11.99, 6.8], [10.13, 1.02, 0.42], [11.16, 2.47, 5.87], [6.64, 6.64, 0.3], [9.77, 9.63, 4.13], [5.1, 1.22, 2.95], [4.38, 6.58, 6.27], [3.75, 0.1, 0.98], [7.15, 10.9, 3.75], [9.0, 4.41, 3.01], [3.06, 11.53, 9.11], [0.89, 4.32, 9.39], [2.19, 5.71, 4.67], [4.4, 7.4, 10.89], [10.1, 4.66, 8.32], [4.55, 8.94, 8.1], [9.22, 6.61, 1.24], [3.49, 3.14, 9.8], [1.7, 4.82, 2.06], [2.22, 1.47, 2.95], [5.2, 10.94, 5.79], [9.79, 11.79, 5.48], [7.85, 9.94, 6.36], [1.67, 2.57, 6.8], [4.46, 10.06, 2.69], [4.69, 10.5, 10.82], [2.23, 10.82, 4.34], [8.3, 2.0, 4.62], [6.47, 8.51, 9.87], [5.73, 2.31, 12.1], [9.05, 6.76, 4.68], [4.08, 4.98, 0.69], [10.06, 8.36, 8.87], [7.89, 5.67, 9.81], [12.06, 10.21, 5.61], [7.11, 0.16, 10.95], [9.45, 10.59, 10.45], [11.2, 8.4, 11.51], [7.66, 4.22, 0.56], [3.05, 9.27, 0.35], [6.47, 2.42, 9.34], [2.1, 9.31, 10.05], [0.1, 4.88, 6.72], [7.31, 4.51, 5.54], [4.05, 1.37, 7.63], [2.4, 8.28, 2.89], [3.02, 6.8, 8.85]], "Pb": [[3.83, 0.74, 5.18], [0.39, 0.85, 0.92], [0.67, 7.49, 4.33], [9.26, 0.64, 10.51], [11.8, 6.26, 8.64], [0.89, 3.53, 3.85], [5.65, 8.74, 12.16], [4.42, 8.72, 4.9], [11.31, 5.77, 0.86], [2.18, 7.3, 11.06], [5.76, 4.65, 11.35], [9.27, 1.54, 6.59], [9.65, 11.66, 2.94], [7.17, 6.72, 6.21], [6.08, 10.47, 8.92], [5.07, 3.37, 7.81], [8.06, 8.58, 3.15], [5.88, 11.67, 1.69], [2.3, 9.57, 7.67], [8.75, 7.74, 10.87]], "Te": [[11.49, 9.44, 0.87], [6.77, 3.09, 4.41], [2.3, 0.99, 8.22], [9.86, 5.05, 4.57], [0.61, 11.72, 4.67], [3.48, 5.32, 2.43], [10.07, 9.97, 6.05], [1.98, 3.67, 10.79], [4.92, 7.29, 9.02], [5.61, 1.27, 10.58], [2.83, 10.8, 10.99], [9.29, 4.47, 10.02], [2.64, 10.01, 2.19], [12.12, 3.14, 7.39], [7.0, 11.43, 5.54], [9.68, 2.55, 1.57], [7.61, 5.71, 1.67], [10.89, 9.95, 9.43], [2.66, 5.85, 6.54], [3.68, 1.89, 1.82]]}}, "density": {"method": "The volume that VASP's r²SCAN+rVV10 gave after the learned potential's quench.", "known_error": "It was 4% from the measured density (root mean square) in 45 oxide glasses and dense films.", "g_per_cm3": 7.04}, "thermal_conductivity": {"method": "Calculated by the harmonic theory of Allen and Feldman, in r²SCAN+rVV10 without spin, by our plane-wave PAW DFT code. That relaxed the cell's atoms again at its volume, to 0.003 eV/Å, and found its force constants by perturbation theory, at 500 eV and Γ. They were interpolated to 4×4×4 wavevectors, with the long-ranged forces of the Born charges. A mode's diffusivity sums its couplings to the others by the heat flux, and we gave that sum's delta function a Gaussian's standard deviation of 0.68 meV, which is four spacings of the lower half of the modes. The modes have Bose–Einstein statistics, and the structure is frozen at every temperature. Anharmonicity, the long free paths of sound waves, any electrons' heat and a film's interfaces are left out.", "known_error": "It usually reads low, and it failed its check on films. For about 55 bulk oxide glasses at room temperature, it gave a median 0.8 of the measured value, and 0.65 to 1.1 for eight in ten. About a quarter of those were measured as diffusivities, which we multiplied by our own heat capacities. For 19 oxide and nitride films the median was 0.8 too, but that range was 0.5 to 1.6, and it predicted the changes between one laboratory's films no better than assuming none. In–Zn and In–Ga–Zn oxides read 0.45 to 0.75, and no oxide of Hf or Zr could be checked. Other temperatures are nearly unchecked, and the cold values can be much lower still, as Si₃N₄'s was at 100 K.", "cautions": ["Some of these results are doubtful; see the notes after them."], "at_300_k_w_per_m_k": 0.371, "along_x_y_and_z_at_300_k_w_per_m_k": [0.358, 0.374, 0.381], "by_temperature_w_per_m_k": {"100 K": 0.237, "150 K": 0.291, "200 K": 0.327, "250 K": 0.353, "300 K": 0.371, "400 K": 0.394, "500 K": 0.406, "600 K": 0.414}, "notes_on_the_results": {"cautions": ["In this cell, some interpolated modes away from Γ are imaginary, and are left out."]}}, "dielectric_response": {"method": "Perturbation theory in r²SCAN+rVV10 by our DFT code, on a shifted 2×2×2 mesh, with the ions' part from the harmonic modes at Γ. One soft mode can dominate that part in a cell.", "known_error": "These weren't themselves checked against measurements. In 356 oxide cells both constants were a median 2% above those of a method in VASP, whose static constant erred by about 25% against measured oxides. That one was 1.6 to 1.8 times too high for five of nine films with much La or Zr, and only 0.4 to 0.6 of the four highest measured constants, those of Nb₂O₅, SrTa₂O₆, LaLuO₃ and a bismuth borate.", "electronic_dielectric_constant": 4.69, "static_dielectric_constant": 22.5, "mean_born_charges_e": {"O": -2.28, "Pb": 3.13, "Te": 3.7}}, "run_times": ["r²SCAN+rVV10 relaxation, perturbation theory with a field and Allen–Feldman sums in our DFT code (100 atoms): 901 s on 16 vCPUs (AMD EPYC)."]}